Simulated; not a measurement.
{"formula": "Zr3PdZn3", "space_group": "Imm2", "property": "magnetic moments under pressure", "method": {"name": "r²SCAN, from cells of slightly less and more volume with the shape and atoms relaxed, at 0 K", "program": "dft", "known_error": "In our tests of r²SCAN on three strongly magnetic metals, the net moment's fall with pressure was within 12% of the measured one in two of them, but three times too small in YFe₂, and in 29 crystals whose d ln m/d ln V was 1 or more, another meta-GGA found no magnetic order in half, and typically differed by a factor of two in the rest."}, "caution": "The crystal's structure or ground state is in some doubt; see the notes after the results.", "values": {"log_moment_slope_with_log_volume": -0.35, "hydrostatic_bulk_modulus_GPa": 113}, "structure": {"cell": {"a": 3.217, "b": 4.246, "c": 18.597}, "sites": [["Zr", "2a", 0, 0, 0], ["Zr", "2a", 0, 0, 0.3982], ["Zr", "2b", 0, 0.5, 0.1964], ["Pd", "2b", 0, 0.5, 0.6315], ["Zn", "2a", 0, 0, 0.554], ["Zn", "2a", 0, 0, 0.8392], ["Zn", "2b", 0, 0.5, 0.7675]], "relaxed_in": "r²SCAN", "starting_structure": "a calculated one from the Alexandria database"}, "ground_state": {"method": "r²SCAN", "program": "dft", "energy_above_hull_meV_per_atom": 79, "magnetic_order": "ferromagnetic"}, "notes_on_the_results": {"notes": ["With 2% less and more volume (steps of 0.02 in ln V), and the shape and atoms relaxed, in the same magnetic order, the pressure changes by +2.34 and −2.17 GPa, which is a bulk modulus of 113 GPa. Each 1% of volume changes a by 0.52%, b by 0.24% and c by 0.24%.", "The integral of the spin density's size, which is 0.20 μB per atom, changes by +0.43% when squeezed and by −0.97% when stretched, so d ln m/d ln V is −0.35. The net moment changes by +0.007 and −0.014 μB per formula unit.", "The remaining notes are on the crystal's structure and ground state.", "DFT often gives a metal weak moments that the real one lacks, so this one's may not be real."]}, "run_times": {"this_property": ["r²SCAN relaxation in a fixed cell, 8 runs (7 atoms, 675 k-points, spin-polarised): from 20 s (1 step) to 50 s (3 steps) on 16 vCPUs, summing to 5.1 min."]}}